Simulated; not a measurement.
{"formula": "HfO2", "space_group": "C2/m", "property": "spin–orbit splittings at the band edges", "method": {"name": "r²SCAN with spin–orbit coupling", "program": "our DFT code", "known_error": "In our tests on 11 semiconductors with no atom heavier than tellurium, r²SCAN's split-off energies were typically 5% under the measured ones (in Carrier and Wei, arXiv:cond-mat/0403409), while its gaps are usually too narrow, and its spin splittings have had only one test against measurement (Sakano et al., arXiv:1205.3005)."}, "notes": ["The bands, and so the gap, were made self-consistent with spin–orbit coupling, with no atom moved.", "The crystal has an inversion, which with time reversal keeps every level twofold, so no band's spins are split.", "Coordinates of k are in the reciprocal axes of the conventional cell.", "The remaining notes are on the crystal's structure and ground state.", "The gap in r²SCAN is typically 20 to 30% too narrow, by our tests."], "structure": {"cell": {"a": 6.068, "b": 8.866, "c": 5.677, "beta": 121.26}, "sites": [["Hf", "2a", 0, 0, 0], ["Hf", "4h", 0, 0.1821, 0.5], ["O", "4i", 0.1762, 0, 0.7697], ["O", "8j", 0.2047, 0.1701, 0.2862]], "relaxed_in": "r²SCAN", "starting_structure": "a calculated one from the Alexandria database"}, "values": {"r²SCAN_gap_without_the_coupling_eV": 5.07, "r²SCAN_gap_with_the_coupling_eV": 5.05, "valence_top_at": "Γ", "conduction_bottom_at": "zone-boundary point k = (0, 1, 0)", "valence_spin_splitting_meV": 0, "valence_spin_splitting_coefficient_α_eV_Å": 0, "conduction_spin_splitting_meV": 0, "conduction_spin_splitting_coefficient_α_eV_Å": 0}, "measured": ["Measured on HfO2 (phase not stated): band gap 5.5 eV.", "Measured on HfO2 (phase not stated): band gap 5.8 eV (approximate)."], "ground_state": {"method": "r²SCAN", "program": "our DFT code", "energy_above_hull_meV_per_atom": 121, "magnetic_order": "none"}, "repeats": [{"of": "a study of the band edges with spin–orbit coupling", "report": ["VASP calculated the crystal again in r²SCAN with spin–orbit coupling, self-consistently and with no atom moved. VASP's levels were taken at the k-points of our DFT code's edges. The bands without the coupling are our DFT code's.", "Band gap with the coupling: 5.01 eV, indirect, from Γ to the zone-boundary point k = (0, 1, 0). Here k is in the reciprocal axes of the conventional cell.", "Without the coupling, neither edge is a threefold level that lies clear of the other bands, so no split-off energy is given.", "The crystal has an inversion, which with time reversal keeps every level twofold, so no band's spins are split."]}], "notes_on_the_results": {"notes": ["Without the coupling, neither edge is a threefold level that lies clear of the other bands, so no split-off energy is given.", "The remaining notes are on the crystal's structure and ground state.", "The crystal lies 121 meV per atom above another structure of this formula, a measured one (COD 1528988) in space group P2_1/c."]}, "run_times": {"this_property": ["Our DFT code, r²SCAN+SOC single point with band energies (9 atoms, 72 k-points, with a search for the band edges over many further k-points): 9 s on 16 vCPUs (AMD EPYC)."]}}